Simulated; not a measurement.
{"material": "amorphous Zn₄₅In₃₄Sn₂₁ oxide", "nominal_atomic_percent": {"In": 14.29, "O": 57.98, "Sn": 8.82, "Zn": 18.91}, "how_its_cells_were_made": "The learned potential PET-MAD-S 1.6 cooled 6 melts of about 99 atoms (starting temperature 3200 to 4000 K) at 71 to 240 K/ps, with its pressure corrected to DFT's, to 45% of their starting temperature, and then to 300 K in a few ps. VASP, in r²SCAN+rVV10 without spin, then relaxed each glass's atoms and volume at 0 K. Springs kept the hot anions from pairing. So fast a quench leaves more disorder than a real glass has, and the composition may really crystallise or unmix.", "cell": "Number 2 of 6. One cell's values scatter about the glass's.", "atoms_in_the_cell": {"In": 14, "O": 58, "Sn": 9, "Zn": 19}, "structure": {"method": "A learned potential's quench, last relaxed in r²SCAN+rVV10 by our DFT code.", "cubic_cell_side_angstrom": 10.75, "positions_angstrom": {"In": [[1.69, 3.97, 1.28], [6.01, 9.71, 9.05], [8.31, 4.51, 5.45], [5.99, 7.01, 0.22], [1.28, 7.02, 10.59], [3.68, 7.43, 2.43], [5.6, 5.76, 8.0], [2.82, 3.82, 8.99], [8.38, 8.06, 7.98], [5.96, 7.84, 5.56], [7.01, 2.17, 3.29], [0.39, 9.54, 7.83], [9.2, 5.61, 1.65], [3.27, 7.8, 7.94]], "O": [[7.7, 6.63, 4.95], [1.26, 7.61, 8.58], [6.4, 2.04, 5.42], [6.68, 5.25, 9.84], [5.32, 0.57, 2.78], [7.99, 9.02, 5.88], [5.75, 2.97, 1.81], [2.82, 0.29, 1.0], [2.32, 8.28, 1.0], [4.48, 3.99, 7.65], [10.17, 0.47, 7.02], [7.62, 4.25, 3.5], [9.52, 9.4, 9.16], [10.55, 9.39, 4.35], [8.11, 9.69, 1.82], [10.72, 10.09, 1.17], [0.51, 1.17, 3.56], [1.87, 2.3, 7.62], [2.04, 5.18, 10.43], [7.51, 6.71, 1.66], [1.65, 10.64, 9.09], [9.96, 1.3, 9.99], [5.2, 7.17, 3.79], [1.57, 2.59, 10.48], [7.65, 2.57, 9.3], [5.67, 0.46, 10.64], [2.86, 9.26, 3.53], [1.77, 6.83, 5.27], [7.35, 8.47, 10.1], [4.88, 5.63, 1.57], [10.09, 7.18, 0.47], [10.23, 3.96, 7.97], [4.97, 8.65, 1.09], [10.21, 7.9, 6.72], [2.26, 9.52, 6.66], [4.46, 4.21, 4.85], [8.74, 1.88, 2.09], [9.27, 4.25, 0.05], [8.23, 0.54, 4.27], [10.18, 5.53, 5.63], [4.7, 1.32, 7.7], [2.02, 5.21, 7.52], [4.4, 6.79, 9.45], [7.32, 4.71, 7.24], [7.23, 0.13, 7.83], [4.35, 6.75, 6.53], [9.6, 2.81, 5.26], [2.38, 5.66, 2.68], [1.62, 3.89, 4.93], [6.38, 7.86, 7.71], [10.74, 4.31, 2.5], [3.33, 1.29, 5.37], [5.39, 9.88, 5.53], [9.31, 6.29, 8.6], [3.98, 9.62, 8.79], [4.36, 2.92, 10.29], [3.07, 2.8, 2.39], [10.14, 6.8, 3.29]], "Sn": [[4.35, 1.6, 1.21], [7.1, 0.11, 5.83], [8.42, 4.46, 8.97], [2.9, 0.47, 7.62], [0.83, 5.55, 4.03], [4.65, 2.69, 6.12], [9.16, 8.92, 0.35], [9.33, 7.85, 4.83], [0.22, 6.05, 7.43]], "Zn": [[0.45, 3.12, 6.34], [6.25, 10.0, 1.61], [3.13, 5.37, 5.82], [3.52, 9.51, 10.74], [4.16, 10.55, 4.2], [10.17, 0.57, 5.13], [8.9, 0.78, 8.51], [1.62, 8.74, 4.93], [2.11, 2.17, 4.05], [6.59, 5.96, 3.19], [5.81, 1.99, 9.22], [8.71, 2.36, 0.29], [4.21, 4.39, 2.96], [1.58, 9.83, 2.21], [5.62, 4.23, 0.37], [1.0, 0.68, 0.01], [10.0, 2.72, 3.35], [0.29, 2.55, 9.01], [9.5, 0.08, 2.63]]}}, "density": {"method": "The volume that VASP's r²SCAN+rVV10 gave after the learned potential's quench.", "known_error": "It was 4% from the measured density (root mean square) in 45 oxide glasses and dense films.", "g_per_cm3": 6.48}, "thermal_conductivity": {"method": "Calculated by the harmonic theory of Allen and Feldman, in r²SCAN+rVV10 without spin, by our plane-wave PAW DFT code. That relaxed the cell's atoms again at its volume, to 0.003 eV/Å, and found its force constants by perturbation theory, at 500 eV and Γ. They were interpolated to 4×4×4 wavevectors, with the long-ranged forces of the Born charges. A mode's diffusivity sums its couplings to the others by the heat flux, and we gave that sum's delta function a Gaussian's standard deviation of 0.96 meV, which is four spacings of the lower half of the modes. The modes have Bose–Einstein statistics, and the structure is frozen at every temperature. Anharmonicity, the long free paths of sound waves, any electrons' heat and a film's interfaces are left out.", "known_error": "It usually reads low, and it failed its check on films. For about 55 bulk oxide glasses at room temperature, it gave a median 0.8 of the measured value, and 0.65 to 1.1 for eight in ten. About a quarter of those were measured as diffusivities, which we multiplied by our own heat capacities. For 19 oxide and nitride films the median was 0.8 too, but that range was 0.5 to 1.6, and it predicted the changes between one laboratory's films no better than assuming none. In–Zn and In–Ga–Zn oxides read 0.45 to 0.75, and no oxide of Hf or Zr could be checked. Other temperatures are nearly unchecked, and the cold values can be much lower still, as Si₃N₄'s was at 100 K.", "at_300_k_w_per_m_k": 0.84, "along_x_y_and_z_at_300_k_w_per_m_k": [0.855, 0.817, 0.849], "by_temperature_w_per_m_k": {"100 K": 0.491, "150 K": 0.633, "200 K": 0.73, "250 K": 0.795, "300 K": 0.84, "400 K": 0.894, "500 K": 0.923, "600 K": 0.94}}, "dielectric_response": {"method": "Perturbation theory in r²SCAN+rVV10 by our DFT code, on a shifted 2×2×2 mesh, with the ions' part from the harmonic modes at Γ. One soft mode can dominate that part in a cell.", "known_error": "These weren't themselves checked against measurements. In 356 oxide cells both constants were a median 2% above those of a method in VASP, whose static constant erred by about 25% against measured oxides. That one was 1.6 to 1.8 times too high for five of nine films with much La or Zr, and only 0.4 to 0.6 of the four highest measured constants, those of Nb₂O₅, SrTa₂O₆, LaLuO₃ and a bismuth borate.", "electronic_dielectric_constant": 4.48, "static_dielectric_constant": 18.8, "mean_born_charges_e": {"In": 3.27, "O": -2.12, "Sn": 3.95, "Zn": 2.18}}, "notes_on_the_results": {"remarks": ["1 of the 6 melts showed Bragg peaks at first, and ended amorphous only when cooled again, faster."]}, "run_times": ["r²SCAN+rVV10 relaxation, perturbation theory with a field and Allen–Feldman sums in our DFT code (100 atoms): 856 s on 16 vCPUs (Intel Xeon)."]}